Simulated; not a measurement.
{"formula": "Zn4P6ON12", "space_group": "I-43m", "property": "surface energy and band edges", "of": {"face": "(2 1 1)", "terminations": ["2 N, with N at 0.22 Å beneath it as cut", "2 P, with 2 N at 0.17 Å beneath it as cut"]}, "method": {"name": "r²SCAN on a slab", "program": "dft"}, "notes": ["The cut breaks 5.1 P–N (1.63 Å), 3.8 Zn–N (2.03 Å) and 1.3 Zn–O (2.06 Å) bonds per nm², for the two new faces together.", "The slab's two sides differ, so its energy and stress are their means, and any pair of numbers is in the order of the terminations.", "The slab is bare and stoichiometric. A learned potential (PET-OMat) chose its cut.", "The remaining notes are on the crystal's structure and ground state.", "The gap in r²SCAN is typically 20 to 30% too narrow, by our tests."], "caution": "Some of these results are doubtful; see the notes after them.", "values": {"mean_surface_energy_J_per_m2": null, "ionisation_energy_eV": null, "electron_affinity_eV": null}, "structure": {"cell": {"a": 8.023}, "sites": [["Zn", "8c", 0.1483, 0.1483, 0.1483], ["P", "12d", 0.25, 0.5, 0], ["O", "2a", 0, 0, 0], ["N", "24g", 0.1374, 0.1374, 0.4015]], "relaxed_in": "r²SCAN", "starting_structure": "a calculated one from the Materials Project", "slab": {"atoms": 138, "thickness_A": 19.7, "surface_cell": {"a": 6.95, "b": 11.35, "gamma": 90.0}}}, "ground_state": {"method": "r²SCAN", "program": "dft", "energy_above_hull_meV_per_atom": 0, "magnetic_order": "none"}, "notes_on_the_results": {"notes": ["As cut, the slab has an electric field inside, from a polar cut or from charge that passes between its sides, and it wasn't relaxed. Another termination of this face needn't have one. Such a field tilts a slab's levels, and makes its energy depend on its thickness. So its figures are unreliable, and none is given as a value."], "on_the_method": {"known_error": "None applies, since it gives no value."}}, "run_times": {"this_property": ["The learned potential PET-OMat, first guess at the structure, which DFT may not use (23 atoms): 10 s on 4 vCPUs (AMD EPYC).", "The learned potential PET-OMat, screening and relaxations of candidate slabs, 5 runs: from 2.4 min (at most 128 atoms, 1 face) to 14 min (at most 128 atoms, 6 faces) on 16 vCPUs (AMD EPYC), summing to 36 min.", "r²SCAN single point, 19 runs: from 10 s (92 atoms, 2 k-points, cell with vacuum) to 6.3 min (138 atoms, 40 k-points, cell with vacuum) on 16 vCPUs (AMD EPYC), summing to 31 min.", "r²SCAN single point, 6 runs: from 11 s (23 atoms, 54 k-points) to 48 s (46 atoms, 30 k-points) on 4 vCPUs (AMD EPYC), summing to 2.7 min.", "r²SCAN relaxation in a fixed cell, 7 runs (cell with vacuum): from 22 s (69 atoms, 4 k-points, 8 steps) to 6.5 min (138 atoms, 24 k-points, 8 steps) on 16 vCPUs (AMD EPYC), summing to 14 min.", "r²SCAN single point with band energies, 2 runs (cell with vacuum): 92 s (115 atoms, 16 k-points, bands at 16 k-points) and 2.4 min (138 atoms, 6 k-points, bands at 17 k-points) on 16 vCPUs (AMD EPYC).", "r²SCAN single point with band energies (23 atoms, 3×3×3 k-mesh, bands at 1 k-point): 9 s on 4 vCPUs (AMD EPYC).", "HSE06 single point with band energies (23 atoms, 3×3×3 k-mesh, bands at 4 k-points): 20 s on 16 vCPUs (AMD EPYC).", "HSE06 single point, 3 runs (cell with vacuum): from 62 s (69 atoms, 4 k-points) to 3.7 min (92 atoms, 6 k-points) on 16 vCPUs (AMD EPYC), summing to 5.9 min.", "Together these used 24 vCPU-hours.", "These runs were for 6 cuts of its faces together."]}}